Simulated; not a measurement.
{"formula": "CsLi2Cl3", "space_group": "Pbcn", "property": "Seebeck coefficient against doping and temperature", "of": {"carriers": "holes"}, "method": {"name": "Boltzmann equation at a constant relaxation time, on HSE06's bands with spin–orbit coupling, as our own script fitted them to its levels and r²SCAN's", "program": "The DFT code and BoltzTraP2 26.3.1", "known_error": "In our only tests with gaps over 1 eV in r²SCAN, on three oxides and TiCoSb, whose gaps reach 2.2 eV, it fell short of all 14 measured coefficients, typically by a third. Our checks add no k-points between the lines that a note describes, so a value can occasionally be off by several times what they show, above all where many bands cross near an edge, as in a supercell."}, "notes": ["Each mass is that of one parabolic band with as many holes and the same conductivity or Seebeck coefficient.", "While one sign of carrier conducts, the coefficient depends on how the relaxation time changes with energy, and not on its length. The second set of values has scattering in proportion to the density of states, which in doped crystals missed measurements by more, nearly always falling short, and sometimes had the wrong sign.", "Doping only moves the Fermi level in the static crystal's bands, which is crude at 10²¹ per cm³. Phonon drag and polarons are left out, and whether the crystal can be so doped or so heated isn't calculated.", "The remaining notes are on the crystal's structure and ground state.", "The gap of a halide in r²SCAN+rVV10 is typically 25 to 35% too narrow, by our tests."], "caution": "Some of these results are doubtful; see the notes after them.", "values": {"net_doping_per_cm3": [1e+18, 1e+19, 1e+20, 1e+21], "seebeck_coefficient_microvolt_per_K": {"300 K": [675, 477, 281, 110], "600 K": [777, 579, 382, 194], "900 K": [838, 640, 442, 249]}, "seebeck_coefficient_with_scattering_by_density_of_states_microvolt_per_K": {"300 K": [627, 429, 231, 41], "600 K": [712, 514, 316, 123], "900 K": [773, 574, 376, 183]}, "seebeck_coefficient_by_axis_microvolt_per_K": {"a": {"300 K": [744, 547, 357, 209], "600 K": [null, null, null, null], "900 K": [null, null, null, null]}, "b": {"300 K": [662, 464, 267, 91], "600 K": [763, 565, 368, 182], "900 K": [828, 630, 432, 240]}, "c": {"300 K": [722, 524, 328, 150], "600 K": [792, 594, 396, 199], "900 K": [830, 631, 433, 235]}}, "conductivity_over_relaxation_time_1e18_per_ohm_m_s": {"300 K": [0.011, 0.1, 1.0, 7.4], "600 K": [0.0057, 0.057, 0.56, 4.8], "900 K": [0.0038, 0.038, 0.38, 3.5]}, "conductivity_over_relaxation_time_by_axis_1e18_per_ohm_m_s": {"a": {"300 K": [0.00057, 0.0057, 0.057, 0.6], "600 K": [null, null, null, null], "900 K": [null, null, null, null]}, "b": {"300 K": [0.025, 0.25, 2.4, 16], "600 K": [0.012, 0.12, 1.2, 9.6], "900 K": [0.0076, 0.076, 0.75, 6.8]}, "c": {"300 K": [0.0061, 0.061, 0.61, 6.0], "600 K": [0.0044, 0.044, 0.43, 4.0], "900 K": [0.003, 0.03, 0.29, 2.7]}}, "fermi_level_below_the_valence_band_top_eV": {"300 K": [-0.15, -0.09, -0.03, 0.05], "600 K": [-0.36, -0.25, -0.13, 0.0], "900 K": [-0.61, -0.43, -0.25, -0.06]}, "conductivity_mass_in_electron_masses": {"300 K": [2.7, 2.7, 2.8, 3.8], "600 K": [4.9, 4.9, 5.0, 5.9], "900 K": [7.4, 7.4, 7.5, 8.1]}, "seebeck_mass_in_electron_masses": {"300 K": [4.1, 4.1, 4.1, 4.1], "600 K": [4.5, 4.5, 4.5, 4.6], "900 K": [4.8, 4.8, 4.8, 4.8]}, "highest_power_factor_over_relaxation_time_1e10_W_per_m_K2_s": {"300 K": 11, "600 K": 18, "900 K": 22}, "doping_at_that_power_factor_per_cm3": {"300 K": 4e+20, "600 K": 1e+21, "900 K": 1e+21}, "seebeck_coefficient_at_that_power_factor_microvolt_per_K": {"300 K": 171, "600 K": 194, "900 K": 249}, "gap_of_these_bands_eV": 6.88}, "structure": {"cell": {"a": 12.282, "b": 7.302, "c": 6.75}, "sites": [["Cs", "4c", 0, 0.1893, 0.25], ["Li", "8d", 0.1864, 0.3526, 0.7378], ["Cl", "4c", 0, 0.6786, 0.25], ["Cl", "8d", 0.2436, 0.0992, 0.5557]], "relaxed_in": "r²SCAN+rVV10", "starting_structure": "a calculated one from the Materials Project"}, "ground_state": {"method": "r²SCAN+rVV10", "program": "dft", "energy_above_hull_meV_per_atom": 1, "magnetic_order": "none"}, "notes_on_the_results": {"notes": ["The bands are r²SCAN's, corrected by a fit to HSE06's own levels at 35 k-points. Near the edges the fit misses a point that is left out of it by about 3 meV, on average.", "The bands have a gap of 6.88 eV, against a gap of 6.29 eV in r²SCAN with spin–orbit coupling.", "The sums count the calculated bands' states within 1.2 eV of the band edges, with BoltzTraP2's limit on the Fermi function's argument (fd._FD_XMAX) set to 60. For the second set, our script finds the mean squared velocity at each energy in bins of 0.005 meV, on up to eight randomly shifted k-meshes.", "BoltzTraP2 interpolated the bands from 369 k-points that symmetry leaves distinct, and misses further points near the edges by about 1 meV. The crystal's lattice planes lie up to 12.3 Å apart, so each k-point near a band edge was put on a line of 16 across the zone, at right angles to those planes. As a check, the sums were repeated with lines of half as many, and with a Fourier series that is smoother from one line to the next, each time with other random shifts. That changes the given tables of Seebeck coefficients and conductivities by 4% or less, with a coefficient's size taken as at least 86 μV/K and at most 500. Any that it changes by over 5%, or doesn't give, is null, as is an axis's coefficient wherever its conductivity is. So is any mass or power factor that rests on one, or itself changes by over 10%, or whose best doping isn't settled.", "The values without an axis are for grains of all orientations side by side. It can conduct under 5% as well along a as it does at best, so the coefficient there is of little use.", "The highest power factor is sought among the dopings of 10¹⁷ to 10²¹ per cm³ that give the coefficient the carriers' own sign, and leave the Fermi level within 0.5 eV of the gap. At 600 and 900 K it is still rising at one of those limits."]}, "run_times": {"this_property": ["r²SCAN single point (24 atoms, 18 k-points): 12 s on 4 vCPUs (AMD EPYC).", "r²SCAN single point (24 atoms, 64 k-points): 17 s on 16 vCPUs (AMD EPYC).", "r²SCAN single point with band energies (24 atoms, 18 k-points, bands at 54 k-points): 17 s on 16 vCPUs (AMD EPYC).", "r²SCAN single point with band energies (24 atoms, 18 k-points, bands at 4 k-points): 19 s on 4 vCPUs (AMD EPYC).", "r²SCAN+SOC single point with band energies, 5 runs (24 atoms, 18 k-points): from 17 s (bands at 5 k-points) to 82 s (bands at 32 k-points) on 16 vCPUs, summing to 3.1 min.", "Gaussian-process model of a hybrid's correction to the bands, 3 runs: 1 s each on 4 vCPUs (AMD EPYC), summing to 3 s.", "HSE06+SOC single point with band energies, 2 runs (24 atoms, 8 k-points, light settings): 3.5 min (bands at 12 k-points) and 4.7 min (bands at 18 k-points) on 32 vCPUs (Intel Xeon).", "r²SCAN+SOC single point with band energies, 3 runs (24 atoms, 18 k-points, bands at 93 k-points): 2.0 to 3.2 min each on 16 vCPUs (Intel Xeon), summing to 7.6 min.", "BoltzTraP2, band interpolation and Boltzmann transport, 3 runs (24 atoms, 33 bands): from 23 s (369 irreducible k-points) to 28 s (199 irreducible k-points) on 4 vCPUs (AMD EPYC), summing to 78 s.", "Together these used 7.5 vCPU-hours."]}}